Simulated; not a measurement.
{"formula": "Ba2V2O7", "space_group": "C2/m", "property": "refractive index and optical absorption", "method": {"name": "r²SCAN by independent particles, moved to HSE06's gap, without excitons, local fields, phonons or spin–orbit coupling", "program": "dft", "known_error": "In our tests on 54 crystals with direct gaps over 1.2 eV, it missed the refractive index measured below the gap by 3% on average, while Abbe numbers were about a quarter too high, and absorption near the edge was often only half the measured."}, "notes": ["The onsets share the error of HSE06's gap. In our tests on 35 oxides of early transition metals to which it gave over 4 eV, HSE06's gap was always wider than the measured one, mostly an edge of absorption, by 1.0 eV on average.", "Coordinates of k are in the reciprocal axes of the conventional cell.", "The remaining notes are on the crystal's structure and ground state.", "In our tests on thirteen oxides of pentavalent V, the gap in r²SCAN was from 13% narrower than the measured one to 30% wider, and more often wider."], "caution": "The crystal's structure or ground state is in some doubt; see the notes after the results.", "values": {"refractive_index_at_long_wavelengths": 1.87, "electronic_permittivity": 3.48, "refractive_index_at_589_nm": 1.91, "refractive_index_at_589_nm_by_polarisation": {"at 23° from a": 1.85, "along b": 1.94, "at 33° from c": 1.94}, "birefringence_at_long_wavelengths": 0.082, "birefringence_at_589_nm": 0.088, "abbe_number": 27, "onset_of_direct_absorption_at_1_per_μm_eV": 5.04, "onset_above_band_gap_eV": 0.16, "onset_of_direct_absorption_at_10_per_μm_eV": 5.12, "direct_absorption_at_589_nm_per_μm": 0, "efficiency_of_an_ideal_solar_cell_0.5_μm_thick_by_direct_absorption_percent": 0.0}, "structure": {"cell": {"a": 8.005, "b": 10.128, "c": 5.053, "beta": 99.84}, "sites": [["Ba", "4g", 0, 0.2951, 0], ["V", "4i", 0.2138, 0, 0.43], ["O", "2c", 0, 0, 0.5], ["O", "4i", 0.3537, 0, 0.7186], ["O", "8j", 0.2426, 0.1368, 0.2519]], "relaxed_in": "r²SCAN", "starting_structure": "a calculated one from the Alexandria database"}, "ground_state": {"method": "r²SCAN", "program": "dft", "energy_above_hull_meV_per_atom": 64, "magnetic_order": "none"}, "notes_on_the_results": {"notes": ["Every transition is moved up by 1.20 eV, which makes the least direct gap 5.00 eV, as in HSE06. The band gap in HSE06 is 4.88 eV, and without phonons nothing is absorbed between the two.", "The transition across r²SCAN's least direct gap, at the zone-boundary point k = (0, 1, 0.5), is forbidden or nearly so: its Kane energy 2|p|²/m is under 0.01 eV. The first transition at that point whose mean Kane energy is 1 eV or more lies 0.73 eV higher.", "The polarisations' onsets lie close together: their spread, from where one reaches 1 per μm to where all do, is 0.05 eV.", "Up to 12 eV, the mean ε₂, smoothed, has peaks of 4.8 at 5.4 eV, 3.7 at 6.4 eV, 5.3 at 8.2 eV and 5.5 at 9.8 eV.", "The remaining notes are on the crystal's structure and ground state.", "The crystal lies 64 meV per atom above another structure of this formula, one from the Materials Project in space group P-1."]}, "run_times": {"this_property": ["HSE06 single point with band energies (11 atoms, 24 k-points, bands at 5 k-points): 20 s on 16 vCPUs (AMD EPYC).", "r²SCAN single point with independent-particle optics, 2 runs (11 atoms, 96 k-points): 17 s (1 k-point for the optics, 42 empty bands) and 3.9 min (61 empty bands) on 4 vCPUs (AMD EPYC).", "Together these used 22 vCPU-minutes."]}}